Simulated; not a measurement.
{"formula": "AlAs", "space_group": "F-43m", "property": "a dopant's or impurity's charge states, levels and formation energy", "of": {"defect": "S on As's site"}, "series": ["Guests on As's site in AlAs (F-43m)", "S on As's site in different crystals"], "results": {"r²SCAN": {"method": {"name": "r²SCAN supercell at one k-point, searched from several starting structures in PBEsol, corrected for its size, and set against HSE06's band edges, with the energies of the states that are stable or nearly so from a larger supercell of 128 atoms", "program": "VASP 6.6.1 for the supercells and the alignment of the band edges, and our DFT code for the host's permittivities, gap in HSE06 and competing phases, with our own scripts for the search, the relaxations and the size correction", "known_error": "As it's run here, 16 levels of single donors were 0.12 eV from measured ones on average, or 39% of their mean depth. It gave no value for 4 more, which may be the harder ones. The tests of the method as it's run here weren't blind: the calculation, and our rules for which values count, were refined after results on those cases had been seen, though nothing was fitted to them. With earlier builds and no larger supercell, a blind test missed our pass mark on 20 donors, whose depths were 0.15 eV from measured ones on average (75% of the mean depth). Formation energies were checked only for 8 interstitial 3d metals in Si, and were 0.43 eV (16%) from measured ones on average, and mostly too low.", "formation_energies": "They are VASP's, all lowered by 0.04 eV, which is our DFT code's difference from it on single points at a charge of +1, each with its own elements. That is because VASP's PAW files here are lighter."}, "values": {"host_band_gap_in_HSE06_eV": 2.09, "stable_charges": [1, 0], "transition_levels": [{"charges": "+1/0", "rests_on": "a hydrogen-like model with r²SCAN's band mass", "above_valence_band_eV": 2.05, "below_conduction_band_eV": 0.04, "kind": "shallow donor"}], "formation_energy_with_fermi_level_at_valence_band_top_eV": {"+1": -0.79, "0": 1.26, "-1": 3.71}, "formation_energy_with_fermi_level_in_mid_gap_eV": 0.26, "growth_for_these_energies": {"favours_the_defect": "most", "chemical_potentials_from_elements_at_0_K_eV": {"S": -2.07, "As": -1.25}, "in_equilibrium_with": ["elemental Al", "solid Al₂S₃ from the Materials Project"]}}, "bader_charges": {"method": "Bader's partition of r²SCAN's density in our DFT code, on VASP's structures and spins, in units of e. They are usually much smaller than formal charges.", "by_the_cell's_charge": {"+1": {"guest": -1.66, "atom_that_it_replaces": -2.11, "nearest_neighbours": [{"element": "Al", "count": 4, "mean_charge": 2.12, "in_the_perfect_crystal": 2.11}]}}}, "second_code": {"method": "Our DFT code repeated the stable states in r²SCAN as single points on VASP's structures and spins, with its own PAW files and its own energies of the elements. It then searched each for a lower electronic state, with the spin free and the atoms held. The structures, the band edges, any change in a larger supercell and any hydrogen-like estimate are taken from the first calculation, so those aren't checked.", "formation_energy_from_the_elements_in_mid_gap": {"VASP_eV": -0.52, "dft_eV": -0.56, "difference_as_percent": -8.3}, "search_by_charge": {"+1": "It found no state more than 0.05 eV lower."}}}, "HSE06": {"method": {"name": "HSE06 supercell at one k-point, with the atoms relaxed from where r²SCAN left them after a search in PBEsol, and corrected for its size, with r²SCAN's changes of energy in a larger supercell of 128 atoms", "program": "Our DFT code, after the semilocal runs in VASP 6.6.1, with our own scripts for the search, the relaxations and the size correction", "known_error": "As it's run here, 19 levels of single donors were 0.10 eV from measured ones on average, or 32% of their mean depth. It gave no value for 1 more, which may be the harder ones. The tests of the method as it's run here weren't blind: the calculation, and our rules for which values count, were refined after results on those cases had been seen, though nothing was fitted to them. With an earlier build of VASP, no larger supercell and the atoms held, a blind test missed our pass mark on 20 donors, whose depths were 0.13 eV from measured ones on average (59% of the mean depth)."}, "values": {"host_band_gap_eV": 2.09, "stable_charges": [1, 0], "transition_levels": [{"charges": "+1/0", "rests_on": "a hydrogen-like model with r²SCAN's band mass", "above_valence_band_eV": 2.05, "below_conduction_band_eV": 0.04, "kind": "shallow donor"}]}}, "DD-RSH-CAM": {"method": {"name": "DD-RSH-CAM supercell at one k-point, with the atoms relaxed from where r²SCAN left them after a search in PBEsol, and corrected for its size, with r²SCAN's changes of energy in a larger supercell of 128 atoms", "program": "Our DFT code, after the semilocal runs in VASP 6.6.1, with our own scripts for the search, the relaxations and the size correction", "known_error": "As it's run here, 20 levels of single donors were 0.15 eV from measured ones on average, or 50% of their mean depth, and mostly too deep. The tests of the method as it's run here weren't blind: the calculation, and our rules for which values count, were refined after results on those cases had been seen, though nothing was fitted to them. With an earlier build of VASP, no larger supercell and the atoms held, a blind test missed our pass mark on 17 donors, whose depths were 0.19 eV from measured ones on average (79% of the mean depth)."}, "values": {"stable_charges": null, "transition_levels": null}}}, "agreement": "The functionals r²SCAN and HSE06 agree that this defect can turn positive (a donor level), and that it is stable at a charge of +1 and 0. A level counts here however deep it is, and needn't dope the crystal. The defect has no settled list of charges in DD-RSH-CAM. The one level that can be compared is (+1/0): r²SCAN and HSE06 make it shallow by the same hydrogen-like model, and differ by under 1% of the gap. Levels that aren't settled in DD-RSH-CAM are left out of this comparison, and may differ more. These results aren't independent: the hybrids start from r²SCAN's structures and spins, or from each other's, and try no other charge, and r²SCAN takes HSE06's band edges.", "formation_energy_from_the_elements_in_mid_gap": {"about": "The guest comes from its element at 0 K, and any atom that it replaces returns to its own, so no compound limits their chemical potentials. The Fermi level is in the middle of HSE06's gap, and each method has its own lowest charge there. The elements have r²SCAN's structures and magnetic orders in each method, but for weak moments and moves worth under 0.05 eV, and any change that r²SCAN found in a larger supercell is added in each. Unless it's noted otherwise, the r²SCAN and rev-vdW-DF2 values are VASP's, shifted by our DFT code's difference from it on single points in r²SCAN. The HSE06 value comes from the same code and supercells as its levels, with no dispersion forces. The rev-vdW-DF2 value comes from single points in VASP on r²SCAN's structures and spins, at each charge within 0.5 eV of the lowest in r²SCAN. HSE06's and rev-vdW-DF2's formation energies haven't been checked against measurements.", "r²SCAN": {"program": "VASP, shifted towards our DFT code", "charge": 1, "energy_eV": -0.56}, "HSE06": {"program": "our DFT code", "charge": 1, "energy_eV": -0.51, "by_charge_with_fermi_level_at_valence_band_top_eV": {"+1": -1.55}}, "rev-vdW-DF2": {"program": "VASP, shifted towards our DFT code", "charge": 1, "energy_eV": -0.66}, "agreement": {"on_the_sign": "they agree", "spread_eV": 0.15, "spread_as_percent_of_the_mean_size": 26}}, "explaining_quantities": {"about": "These are for the first supercell, and the charges that came out stable, except those whose energy is only an estimate. Each functional relaxes from the last one's structure, and stops once it's predicted to gain under 8 meV more (16 in r²SCAN, after its first step), so distances may be a few hundredths of an Å off its own minimum, or still the last one's. One k-point can split bonds that should be equal, by as much as 6% for a soft centre in a narrow gap, and so a splitting of that size doesn't show a real distortion. A guest's move off its site may be false too. Orbitals are Kohn–Sham ones at the supercell's one k-point, which misses the band edges, and count from that functional's own valence-band top with no correction for the cell's charge, so they aren't transition levels. The nearest atoms needn't all be bonded.", "host_band_edges_on_r²SCAN's_structure_with_the_mean_potentials_aligned": {"r²SCAN": {"valence_band_top_eV": 0.0, "conduction_band_bottom_eV": 1.81}, "HSE06": {"valence_band_top_eV": -0.24, "conduction_band_bottom_eV": 1.85}}, "host_static_permittivity_in_r²SCAN_principal_values": [10.2, 10.2, 10.2], "r²SCAN": {"moments_and_shares": "within VASP's atomic spheres", "nearest_atoms_of_the_replaced_atom_Å": {"Al": [2.46, 2.46, 2.46, 2.46]}, "by_charge": {"+1": {"no_atom_moved_in_this_functional": true, "nearest_atoms_Å": {"Al": [2.47, 2.48, 2.48, 2.48]}, "guest_off_its_site_Å": 0.01, "largest_move_of_a_host_atom_Å": 0.03, "the_cell's_moment_μB": 0, "highest_filled_orbital": {"eV": -0.14, "percent_on_the_guest": 1}, "lowest_empty_orbital": {"eV": 2.23, "percent_on_the_guest": 10}}}}, "HSE06": {"moments_and_shares": "Hirshfeld's and Voronoi's, in our DFT code", "nearest_atoms_of_the_replaced_atom_Å": {"Al": [2.46, 2.46, 2.46, 2.46]}, "by_charge": {"+1": {"no_atom_moved_in_this_functional": true, "nearest_atoms_Å": {"Al": [2.47, 2.48, 2.48, 2.48]}, "guest_off_its_site_Å": 0.01, "largest_move_of_a_host_atom_Å": 0.03, "the_cell's_moment_μB": 0, "highest_filled_orbital": {"eV": -0.19, "percent_on_the_guest": 1}, "lowest_empty_orbital": {"eV": 2.56, "percent_on_the_guest": 5}}}}, "DD-RSH-CAM": {"moments_and_shares": "Hirshfeld's and Voronoi's, in our DFT code", "nearest_atoms_of_the_replaced_atom_Å": {"Al": [2.46, 2.46, 2.46, 2.46]}, "by_charge": {"+1": {"is_settled": false, "no_atom_moved_in_this_functional": true, "nearest_atoms_Å": {"Al": [2.47, 2.48, 2.48, 2.48]}, "guest_off_its_site_Å": 0.01, "largest_move_of_a_host_atom_Å": 0.03, "the_cell's_moment_μB": 0, "highest_filled_orbital": {"eV": -0.19, "percent_on_the_guest": 0}, "lowest_empty_orbital": {"eV": 2.69, "percent_on_the_guest": 5}}, "0": {"is_settled": false, "no_atom_moved_in_this_functional": true, "nearest_atoms_Å": {"Al": [2.46, 2.47, 2.47, 2.48]}, "guest_off_its_site_Å": 0.01, "largest_move_of_a_host_atom_Å": 0.03, "the_cell's_moment_μB": 1, "moment_on_the_guest_μB": 0.06, "highest_filled_orbital": {"eV": 2.19, "percent_on_the_guest": 5}, "lowest_empty_orbital": {"eV": 2.77, "percent_on_the_guest": 2}}}}}, "structure": {"host": {"relaxed_in": "r²SCAN", "relaxed_by": "our DFT code", "cell": {"a": 5.679}, "sites": [["Al", "4a", 0, 0, 0], ["As", "4c", 0.25, 0.25, 0.25]], "starting_structure": "a measured one from the Crystallography Open Database"}, "defect_in_r²SCAN": {"supercell_vectors_Å": [[-8.518, 0.0, 8.518], [0.0, 8.518, 8.518], [-8.518, 8.518, 0.0]], "the_16_nearest_atoms_from_the_guest_by_charge_Å": {"+1": [["Al", 1.43, -1.41, 1.43], ["Al", -1.43, -1.42, -1.43], ["Al", -1.43, 1.44, 1.43], ["Al", 1.43, 1.44, -1.43], ["As", -2.82, -2.83, 0.01], ["As", 0.01, -2.83, -2.83], ["As", 2.83, -2.82, -0.01], ["As", -2.82, 0.0, 2.83], ["As", -0.01, -2.82, 2.83], ["As", 2.83, 0.0, -2.82], ["As", 2.83, 0.03, 2.83], ["As", -2.83, 0.02, -2.84], ["As", 2.83, 2.84, 0.01], ["As", -2.83, 2.84, -0.02], ["As", 0.01, 2.84, 2.83], ["As", -0.01, 2.84, -2.83]]}}}, "notes": {"on all the methods": ["Charges from +1 to −1 were calculated, in a supercell of 54 atoms whose images lie 12.0 Å apart. There, at one mean-value k-point, away from Γ, VASP relaxed 42 defect structures with PBEsol, and then, with r²SCAN, the best at each charge that the defect held. A relaxation stops, often at its first step in the second functional, once it is predicted to gain under 4 meV more in the first or 8 meV in the second (16 after its first step), and that gain is counted. One that runs out of steps may have up to 50 meV left. The size correction (after Kumagai and Oba) uses a static permittivity of 10.3. Of the structures in PBEsol, 28 began from random distortions, at charges of +1, 0 and −1. Where PBEsol left other forms near the best there, the lowest few were relaxed in r²SCAN too. Last, three in PBEsol began from the best structure of a nearby charge. That stage found no clearly lower state that is counted.", "Every value leaves out spin–orbit coupling, which in r²SCAN narrows the host's gap by 0.09 eV (5%).", "The host was relaxed with its symmetry kept. On a coarser k-mesh that both codes took, VASP's gap with the supercell's PAW files differs from our DFT code's in HSE06 by +0.011 eV (+0.5%), and in DD-RSH-CAM by +0.055 eV (+2.5%). The conduction-band bottom is set by our DFT code's gap, so depths below it from VASP's cells would change by as much against VASP's own.", "DD-RSH-CAM's share of exact exchange comes from the electronic permittivity in r²SCAN, and wasn't made self-consistent. Fitted to the screening in the random-phase approximation on r²SCAN's bands, its inverse range is 1.19 Å⁻¹.", "The search can still miss a lower structure. In 91 settled defects of a random sample, twelve further random starting structures at each charge that they held lowered the least energy at some Fermi level by over 0.1 eV in 11, in r²SCAN's first supercell. The median of those falls was 0.4 eV (17% of the gap), and the largest 1.9 eV. Counting unstable charges too, 27 of 424 states fell by over 0.1 eV. This record's values include no such further random structures.", "To scale any error here, 0.1 eV is 4.8% of this crystal's gap in HSE06. The tests and other runs of ours that the methods' notes cite mostly used earlier builds of the programs."], "on r²SCAN": ["Aligned by the mean electrostatic potential, HSE06's valence-band top lies 0.24 eV below r²SCAN's, and its conduction-band bottom 0.05 eV above r²SCAN's, whose gap is 1.81 eV with the supercell's settings. Unless it is said below, a deep level stays put while those edges move, so its depth changes by that edge's shift.", "With r²SCAN, VASP also relaxed the states that are stable or nearly so in a larger supercell, of 128 atoms whose images lie 16.1 Å apart, and corrected them likewise. That changed their energies by −0.01 eV at +1, −0.12 eV at 0 and −0.05 eV at −1. The results include those changes, while the structures are the first cell's. Any other charge takes the change of the nearest one that was repeated. Counting from the valence-band top, the first cell alone gave (+1/0) shallow, about 0.042 eV from the conduction-band bottom by a hydrogen-like model.", "The level (+1/0) is shallow: no deeper state of its electron was found by a search that began in PBEsol, and a hydrogen-like model with a calculated band mass of 0.33 free-electron masses binds it by roughly 0.042 eV. No negative state was found to be stable in the gap (though the crossing (+1/−1) lies only 0.16 eV inside the conduction band).", "At a charge of +1, it has 4 Al at 2.47 Å, where As had 4 Al at 2.46 Å.", "At a charge of −1 it or the atoms near it can rearrange, but the best such structure that was found misses being stable by 0.36 eV where it comes nearest: it has 3 Al at 2.36 Å, where As had 4 Al at 2.46 Å (of which 1 Al is now 3.94 Å away), and one Al atom has moved 1.3 Å away from the defect's site.", "With the Fermi level less than 0.79 eV above the valence-band top its energy is below zero, so it would form until it had pushed the Fermi level back.", "The chemical potentials rest on energies at 0 K in r²SCAN, by our DFT code, of the elements, the host and any competing phases, each relaxed within its symmetry and searched for lower magnetic states in small cells. Those phases were picked from lists of known and predicted crystals by earlier calculations and learned potentials' estimates, so one may have been missed. Unmeasured cells that seem to be only the host with a little of the guest weren't counted.", "Only the nearest neighbours are listed, so longer bonds may be left out."], "on HSE06": ["Our DFT code then relaxed the perfect cell and three of the defect's structures in HSE06, on the same lattice. The perfect cell's atoms hardly moved. The valence-band top is the perfect cell's highest level, moved by HSE06's step from its k-point to the true top, and the gap of 2.1 eV is HSE06's by our DFT code.", "At each structure's end our DFT code searched for a lower electronic state, with the net spin free. The atoms were held in that search, so it can miss a state that is lower only once they have moved. For the states that count it found none more than 0.03 eV lower.", "With r²SCAN, VASP also relaxed the states that are stable or nearly so in a larger supercell, of 128 atoms whose images lie 16.1 Å apart, and corrected them likewise. That changed their energies by −0.01 eV at +1, −0.12 eV at 0 and −0.05 eV at −1. HSE06 wasn't run in that cell, and its energies at those charges are given the same changes. Any other charge takes the change of the nearest one that was repeated.", "As the Fermi level rises through the gap, the defect's charge goes from +1 to 0. (+1/0) is shallow: no deeper state of its electron was found, and a hydrogen-like model with a calculated band mass of 0.33 free-electron masses binds it by roughly 0.042 eV. No negative state was found to be stable in the gap (though the crossing (+1/−1) lies only 0.16 eV inside the conduction band).", "Counting from the valence-band top, the study from r²SCAN's energies, in the same gap, has (+1/0) shallow, about 0.042 eV from the conduction-band bottom by a hydrogen-like model.", "At a charge of +1, it has 4 Al at 2.47 Å, where As had 4 Al at 2.46 Å.", "At a charge of −1 it can rearrange, but the best such structure that was found misses being stable by 0.36 eV where it comes nearest: it has 3 Al at 2.36 Å, where As had 4 Al at 2.46 Å (of which 1 Al is now 3.90 Å away), and one Al atom has moved 1.3 Å away from the defect's site.", "The defect's own relaxation in HSE06 gained 0.00 eV at +1, 0.00 eV at 0 and 0.01 eV at −1.", "A shallow level's depth isn't the hybrid's own, since the model takes the mass and permittivity that the study in r²SCAN used.", "Only the nearest neighbours are listed, so longer bonds may be left out."], "on DD-RSH-CAM": ["Our DFT code then relaxed the perfect cell and three of the defect's structures in DD-RSH-CAM, on the same lattice. The perfect cell's atoms hardly moved. The valence-band top is the perfect cell's highest level, moved by DD-RSH-CAM's step from its k-point to the true top, and the gap of 2.2 eV is DD-RSH-CAM's by our DFT code. DD-RSH-CAM's share of exact exchange falls from 100% at short range to 12% at long range, which is the inverse of the crystal's electronic permittivity, and is half way between at 0.4 Å.", "At each structure's end our DFT code searched for a lower electronic state, with the net spin free. The atoms were held in that search, so it can miss a state that is lower only once they have moved. For the states that count it found none more than 0.03 eV lower.", "With r²SCAN, VASP also relaxed the states that are stable or nearly so in a larger supercell, of 128 atoms whose images lie 16.1 Å apart, and corrected them likewise. That changed their energies by −0.01 eV at +1, −0.12 eV at 0 and −0.05 eV at −1. DD-RSH-CAM wasn't run in that cell, and its energies at those charges are given the same changes. Any other charge takes the change of the nearest one that was repeated.", "Its levels in DD-RSH-CAM aren't settled, since at a charge of 0 a carrier has a wide orbital, which in so small a cell gains up to 0.2 eV too much by exchange with itself.", "Counting from the valence-band top, the study from r²SCAN's energies, in HSE06's gap of 2.1 eV, has (+1/0) shallow, about 0.042 eV from the conduction-band bottom by a hydrogen-like model.", "These further numbers aren't settled. By DD-RSH-CAM's own states, at +1, 0 and −1, (+1/0) lies 0.06 eV below the conduction-band bottom. The energy of so spread an electron depends on the cell. At its one k-point, the perfect crystal's lowest empty level lies 0.56 eV above the conduction-band bottom, and the electron gains up to 0.21 eV by exchange with itself."]}, "run_times": ["HSE06 single point, with a search for lower states, in our DFT code (54 atoms): 133 s on 8 vCPUs (AMD EPYC).", "HSE06 relaxation, with a search for lower states, in our DFT code, 4 runs (54 atoms): 56 to 363 s each on 8 vCPUs (AMD EPYC, Intel Xeon).", "HSE06 band edges of the host in our DFT code (2 atoms): 4 s on 16 vCPUs (AMD EPYC).", "DD-RSH-CAM single point, with a search for lower states, in our DFT code (54 atoms): 137 s on 8 vCPUs (AMD EPYC).", "DD-RSH-CAM relaxation, with a search for lower states, in our DFT code, 4 runs (54 atoms): 70 to 802 s each on 8 vCPUs (AMD EPYC, Intel Xeon).", "DD-RSH-CAM band edges of the host in our DFT code (2 atoms): 8 s on 16 vCPUs (AMD EPYC).", "HSE06 single point of a reference in our DFT code, 2 runs (2 to 32 atoms): 28 to 44 s each on 8 vCPUs (AMD EPYC).", "r²SCAN single point, with a search for lower states, in our DFT code, 2 runs (54 atoms): 31 s each on 8 vCPUs (AMD EPYC).", "r²SCAN single point of a reference in our DFT code, 2 runs (2 to 32 atoms): 5 to 6 s each on 8 vCPUs (AMD EPYC)."]}